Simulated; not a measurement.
{"formula": "Ba2PdZn6", "space_group": "P-3m1", "property": "Bader charges", "method": {"name": "r²SCAN, with Bader's analysis of the density", "program": "our DFT code", "known_error": "In our tests on over 100 crystals, our DFT code's and VASP's mean charges of an element differed by 0.01 e in the median, and by about 0.3 e at most, in perchlorates, where our DFT code's match a calculation with all the electrons."}, "notes": ["A Bader charge is not an oxidation state: in a salt it's usually smaller, and in an alloy it also counts how the atoms share the space.", "Our own script averages the atoms' charges, and gives any maximum of the density on a bond between two like atoms of a non-metal or metalloid to those atoms.", "Electrons between the atoms, as in an electride, count as an atom's unless the density has a maximum there."], "values": {"mean_charges_e": {"Ba": 1.19, "Pd": -0.95, "Zn": -0.24}, "mean_basin_volumes_Å3": {"Ba": 27.6, "Pd": 24.7, "Zn": 21.5}}, "structure": {"cell": {"a": 6.405, "c": 5.871}, "sites": [["Ba", "2d", "1/3", "2/3", 0.1716], ["Pd", "1a", 0, 0, 0], ["Zn", "6i", 0.1529, 0.8471, 0.6682]], "relaxed_in": "r²SCAN", "starting_structure": "a calculated one from the Alexandria database"}, "ground_state": {"method": "r²SCAN", "program": "our DFT code", "energy_above_hull_meV_per_atom": 133, "magnetic_order": "none"}, "run_times": {"this_property": ["Our DFT code, r²SCAN single point with Bader charges (9 atoms, 486 k-points): 44 s on 4 vCPUs (Intel Xeon)."]}}